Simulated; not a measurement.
{"formula": "YTiZn2", "space_group": "P4/mmm", "property": "relaxed structure and formation energy", "method": {"name": "r²SCAN", "program": "dft", "known_error": "On alloys and other crystals with few anions or none in our tests, it missed measured formation enthalpies by 0.05 eV per atom and volumes by 1.5% on average. Its competing phases and elements may have used any of our builds. Put on one zero, their energies agreed within 0.13 meV per atom in nine of ten, but about one magnetic run in fifty ended in another state."}, "notes": ["A learned potential took the relaxation's first steps, and DFT finished it. No distortion of lower symmetry was looked for, except any that an order of spins or orbitals brings, so the crystal may be unstable against one.", "The hull is built from a list of measured and predicted phases of these elements, in the same method. Most of those were relaxed by a learned potential and then loosely by DFT, which in a few left the potential's cell as it was.", "In our tests the cohesive energies of 22 transition metals missed by 0.4 eV per atom on average, and a compound carries its elements' errors in proportion.", "The states at the Fermi level are averaged over about 0.1 eV.", "The formation energy is relative to hcp Y (ferromagnetic in r²SCAN, unlike the real metal; the moments lower that metal by about 40 meV per Y atom), ω-Ti (lower in r²SCAN than its usual form) and hcp Zn.", "Our list of phases has no other structure of this formula, so none was compared.", "r²SCAN can give a metal moments that are too large, or that the real one lacks, and can choose the wrong order."], "caution": "Some of these results are doubtful; see the notes after them.", "values": {"formation_energy_eV_per_atom": -0.262, "energy_above_hull_meV_per_atom": 78, "cohesive_energy_eV_per_atom": 3.2, "band_gap_eV": 0.0, "states_at_fermi_level_per_eV_per_atom": 0.44, "unenhanced_sommerfeld_coefficient_mJ_per_K2_per_mol_of_atoms": 1.04, "density_g_per_cm3": 5.91, "volume_Å3_per_atom": 18.79, "magnetic_order": "antiferromagnetic", "kind_of_order_is_decided_in_this_method": true, "net_moment_μB_per_formula_unit": 0.0, "dimensions_of_bonding": 3, "is_polar": false, "nearest_neighbours_Å": {"Ti–Zn": 2.75, "Y–Zn": 3.07}, "neighbours": {"Y": "8 Zn at 3.07 Å, 2 Ti at 3.31 Å and 4 Y at 3.37 Å", "Ti": "8 Zn at 2.75 Å, 2 Y at 3.31 Å and 4 Ti at 3.37 Å", "Zn": "4 Ti at 2.75 Å, 1 Zn at 2.76 Å and 4 Y at 3.07 Å"}, "lowest_mixture_of_other_formulas": [{"formula": "YZn2", "space_group": "Imma", "share_of_atoms": 0.75, "formation_energy_eV_per_atom": -0.453, "structure_is_by_analogy": true}, {"formula": "Ti", "share_of_atoms": 0.25}], "energy_above_that_mixture_meV_per_atom": 78}, "structure": {"cell": {"a": 3.37, "c": 6.618}, "sites": [["Y", "1a", 0, 0, 0], ["Ti", "1b", 0, 0, 0.5], ["Zn", "2h", 0.5, 0.5, 0.2917]], "relaxed_in": "r²SCAN", "before_relaxation": {"source": "a calculated one from the Alexandria database", "space_group": "P4/mmm", "cell": {"a": 3.352, "c": 6.745}, "sites": [["Y", "1a", 0, 0, 0], ["Ti", "1b", 0, 0, 0.5], ["Zn", "2h", 0.5, 0.5, 0.2922]]}}, "notes_on_the_results": {"notes": ["In its magnetic order, a distortion strains the crystal by up to 0.5%, which is averaged out in the structure that is given."]}, "run_times": {"relaxation_and_ground_state": ["The learned potential PET-MAD, first guess at the structure, which DFT may not use (4 atoms): 10 s on 4 vCPUs (Intel Xeon).", "r²SCAN single point, 9 runs: from 7 s (4 atoms, 576 k-points, light settings) to 41 s (8 atoms, 288 k-points, spin-polarised, light settings) on 4 vCPUs (Intel Xeon), summing to 3.8 min.", "r²SCAN single point (8 atoms, 576 k-points, spin-polarised): 18 s on 16 vCPUs (Intel Xeon).", "r²SCAN relaxation (4 atoms, 486 k-points, spin-polarised, 6 steps): 32 s on 4 vCPUs (Intel Xeon).", "r²SCAN relaxation, 2 runs (spin-polarised, 4 steps): 18 s (8 atoms, 576 k-points) and 23 s (4 atoms, 2,744 k-points) on 16 vCPUs (Intel Xeon).", "r²SCAN single point with band energies (8 atoms, 576 k-points, bands at 270 k-points, spin-polarised): 24 s on 16 vCPUs (Intel Xeon).", "Together these used 40 vCPU-minutes."]}}